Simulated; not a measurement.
{"formula": "Tl2GeS3", "space_group": "P-1", "property": "electronic permittivity and Born charges", "method": {"name": "HSE06 perturbation theory, with the ions held, on the structure from r²SCAN+rVV10", "program": "dft", "known_error": "In our tests of HSE06 on 19 crystals without moments, the electronic permittivity was typically 2% from the measured one, and at worst 35% too low."}, "notes": ["The indices and the reflectance, at normal incidence, hold well below the gap and above the vibrations, and the polarisability is by Clausius and Mossotti's relation. A single permittivity is a mean over directions, and the single index and the reflectance follow from the mean electronic permittivity. The principal indices are listed lowest first, and the birefringence is their spread.", "Tensors have x along a and y in the plane of a and b, and a Born tensor is that of the atom at its site's listed position, with a row for each direction of the field. An element's sites are numbered in the structure's order.", "The structure's stability wasn't tested in HSE06.", "The values leave out spin–orbit coupling.", "The remaining notes are on the crystal's structure and ground state.", "The gap in r²SCAN+rVV10 is typically 20 to 30% too narrow, by our tests."], "caution": "The crystal's structure or ground state is in some doubt; see the notes after the results.", "structure": {"cell": {"a": 6.699, "b": 6.655, "c": 8.385, "alpha": 90.83, "beta": 68.78, "gamma": 67.44}, "sites": [["Tl", "2i", 0.1131, 0.059, 0.1714], ["Tl", "2i", 0.2548, 0.3127, 0.6126], ["Ge", "2i", 0.4307, 0.4527, 0.1862], ["S", "2i", 0.2375, 0.5284, 0.0046], ["S", "2i", 0.2454, 0.7114, 0.4142], ["S", "2i", 0.4907, 0.8842, 0.7663]], "relaxed_in": "r²SCAN+rVV10", "starting_structure": "a calculated one from the Materials Project"}, "values": {"electronic_permittivity": 6.53, "refractive_index": 2.55, "principal_refractive_indices": [2.46, 2.499, 2.698], "birefringence": 0.238, "reflectance_below_the_gap": 0.191, "electronic_polarisability_Å3_per_formula_unit": 24.5, "electronic_permittivity_tensor": [[6.14, -0.07, -0.09], [-0.07, 6.29, -0.35], [-0.09, -0.35, 7.15]], "born_charges_e": [{"site": "Tl1", "mean": 2.01, "tensor": [[2.1, 0.02, 0.08], [0.08, 1.81, -0.05], [0.04, -0.04, 2.13]]}, {"site": "Tl2", "mean": 2.02, "tensor": [[2.01, 0, 0.02], [0, 1.68, -0.41], [0.05, -0.44, 2.38]]}, {"site": "Ge", "mean": 2.7, "tensor": [[1.57, 0.26, -0.06], [0.07, 2.99, -0.27], [-0.15, -0.36, 3.52]]}, {"site": "S1", "mean": -1.91, "tensor": [[-1.63, -0.06, -0.01], [0.11, -1.55, 0.6], [0.01, 0.56, -2.56]]}, {"site": "S2", "mean": -2.41, "tensor": [[-2.14, 0, -0.12], [-0.01, -2.48, 0.27], [-0.1, -0.02, -2.62]]}, {"site": "S3", "mean": -2.4, "tensor": [[-1.91, -0.22, 0.09], [-0.25, -2.45, -0.13], [0.15, 0.3, -2.84]]}]}, "ground_state": {"method": "r²SCAN+rVV10", "program": "dft", "energy_above_hull_meV_per_atom": 0, "magnetic_order": "none"}, "notes_on_the_results": {"notes": ["The remaining notes are on the crystal's structure and ground state.", "Learned potentials relaxed some other structures of this formula and put them higher, and DFT didn't calculate them, so one may still be lower."]}, "run_times": {"this_property": ["HSE06 single point (12 atoms, 18 k-points): 13 s on 16 vCPUs (AMD EPYC).", "HSE06 DFPT permittivity and Born charges with their ground state (12 atoms, 18 k-points, further k-points of its own for the field's response): 19 min on 16 vCPUs (Intel Xeon).", "Together these used 5.1 vCPU-hours."]}}